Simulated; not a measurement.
{"fragment": "SiHOCH3", "formula": "SiCH4O", "face": "NbSi₂(10-12)", "about": "Part of a network of reactions for the thermal atomic layer deposition of NbSi2 on itself. The slab was cut from the crystal at rev-vdW-DF2's lattice (a = 4.810, c = 6.607 Å), and is 7.6 Å thick, with its lowest 52% of atoms held and Si outermost. In rev-vdW-DF2 it had the lowest surface energy, by only 1 to 3%, of 24 endings of 6 low-index faces that aren't polar, each in its smallest cell, at chemical potentials midway between those of the film's equilibria with its two neighbouring solids. In rev-vdW-DF2's tests of this slab with Cl, CO and an adatom, a finer k-mesh than the energies' moved an energy of adsorption by up to 0.006 eV (0.5%), a wider cell (where the site was the same) by 0.01 eV (1.0%), and more held layers by 0.03 eV (2.5%), where the percentages are of those energies' mean size.", "method": "Plane-wave PAW DFT. rev-vdW-DF2 made the structures and vibrations, from starts that learned potentials proposed, and r²SCAN+rVV10, optB88-vdW and RPBE are single points on those structures. optB88-vdW is close kin to rev-vdW-DF2, so their agreement shows little, and RPBE has no dispersion, so it binds large fragments too weakly. A star marks what is adsorbed. Each fragment is alone in its cell on a clean face, where a film that grows is crowded and rough. Energies are electronic, with no zero-point energy unless they say so. The slab is Nb27Si60, with its lowest 45 atoms held, in a cell of 1.53 nm² by 25 Å, with a dipole correction. Its k-mesh is 2×2 shifted for structures and 3×3 shifted for energies, which are extrapolated from a Gaussian smearing of 0.2 eV. Each energy had a search for lower electronic states. rev-vdW-DF2's also tested for a magnet, and the other methods have spin only where it found one. Free molecules and solids were relaxed in rev-vdW-DF2 too, in cells and meshes of their own, and each method has one cutoff for them and the slab. Atoms count as bonded within 1.22 times the sum of their covalent radii plus 0.1 Å, and hollows of different stacking aren't told apart. Wavenumbers are with the slab held still, so by the reduced mass the stretch of a bond to one of its atoms is too low, by up to about half where that atom is much the lighter.", "search": "The learned potential PET-MAD relaxed 112 starts, which were made by docking it at random sites. It then tried 64 changes to the lowest. Another learned potential relaxed 144 more starts. DFT relaxed 5 of the proposed structures.", "known_errors": ["Against 9 binding energies of H, O and small molecules on Ru, Rh and Ir, derived from measurements, the mean absolute error was 0.33 eV (29% of the mean size) in rev-vdW-DF2, 0.49 (43%) in r²SCAN+rVV10, 0.33 (29%) in optB88-vdW and 0.29 (25%) in RPBE. In rev-vdW-DF2, all of them were too strong. RPBE's error is mostly that of NH₃ and two alkanes, which it binds too weakly or not at all. In rev-vdW-DF2, 7 differences between them of over 0.2 eV (0.61 on average) were 25% off, and 100% had the right sign. So rev-vdW-DF2 missed our pass mark (0.2 eV and 25%, with differences under 50% off and 85% right in sign). Trends between faces are barely tested. No measured case had a halogen, a precursor or a large ligand, or was on Mo or a compound.", "A random 75 early fragments were searched again, about three times as hard and from another seed. In rev-vdW-DF2 that found a state over 0.1 eV lower (3% of a mean formation energy) in 6 of them, by at most 0.8 eV. The larger ones among them had had about 50 to 65 starts on PET-MAD, where later ones have 112."], "first_starts_that_became_something_else_on_PET-MAD": {"CH3O* + SiH*": 6, "SiOCH3* + H*": 1}, "formation_energy_eV": {"reaction": "CH4(g) + H2O(g) + SiH4(g) → SiHOCH3* + 3 H2(g)", "rev-vdW-DF2": -0.62, "r²SCAN+rVV10": -0.52, "optB88-vdW": -0.6, "RPBE": 0.36, "range": "0.98 eV, 187% of their mean size (0.10 eV without RPBE)", "signs": "differ, but only by RPBE's"}, "in_rev-vdW-DF2": {"bonded": "Si to 2 Nb and 1 Si; H to 1 Nb", "bonds_to_the_slab_Å": {"Si6–Si(s)": [2.5], "Si6–Nb(s)": [2.56, 2.59], "H7–Nb(s)": [1.97]}, "own_bonds_Å": {"C1–H2": 1.1, "C1–H3": 1.1, "C1–H4": 1.1, "C1–O5": 1.43, "O5–Si6": 1.64, "Si6–H7": 1.62}, "bader_charge_e": -0.25, "bader_charges_e": {"C1": 0.49, "H2": 0.01, "H3": 0.04, "H4": 0.01, "O5": -1.35, "Si6": 1.14, "H7": -0.59}, "work_function_eV": {"clean": 4.98, "with_it": 4.71}, "d_band_centre_of_the_bonded_atoms_when_clean_eV": 0.6, "largest_move_of_a_slab_atom_Å": 1.12, "wavenumbers_cm-1": "40 83 94 115 164 169 245 316 508 755 1058 1131 1154 1263 1424 1435 1442 1444 2905 2965 3025", "poses_and_their_eV_above_it_on_the_structures_mesh": [["Si to 2 Nb and 1 Si; H to 1 Nb", 0.0], ["Si to 2 Nb and 2 Si; H to 1 Nb", 0.04], ["Si to 2 Nb and 3 Si; H to 1 Nb", 0.07], ["Si to 2 Nb and 3 Si; H to 1 Nb", 0.08], ["O to 1 Nb; Si to 2 Nb and 2 Si", 0.22]], "structure_Å": "C1 0.00 0.00 2.89; H2 -0.35 0.97 2.50; H3 0.31 0.13 3.94; H4 -0.83 -0.73 2.84; O5 1.14 -0.46 2.16; Si6 1.13 -0.89 0.58; H7 2.31 -2.01 0.56; Nb(s) -0.19 -0.19 -1.53; Nb(s) 2.95 -1.32 -1.17; Si(s) -0.57 -2.62 -0.06"}, "notes_on_the_results": {"doubts": ["It moves an atom of the slab by 1.12 Å, so it doesn't simply lie on the face as that was cut."]}, "run_times": ["a search for a fragment's poses with the learned potential PET-MAD (94 atoms): 611 s on 16 vCPUs (AMD EPYC).", "relaxations with a learned potential, and not DFT (94 atoms): 25 s on one shared H100.", "rev-vdW-DF2 relaxation of a slab, 6 runs (87 to 94 atoms): 33 to 835 s each on 16 vCPUs (AMD EPYC, Intel Xeon).", "rev-vdW-DF2 single point on a slab, with a search for lower electronic states, 4 runs (87 to 94 atoms): 16 to 676 s each on 16 vCPUs (AMD EPYC, Intel Xeon).", "r²SCAN+rVV10 single point on a slab, with a search for lower electronic states, 2 runs (87 to 94 atoms): 89 to 809 s each on 16 vCPUs (AMD EPYC, Intel Xeon).", "optB88-vdW single point on a slab, with a search for lower electronic states, 2 runs (87 to 94 atoms): 48 to 76 s each on 16 vCPUs (AMD EPYC).", "RPBE single point on a slab, with a search for lower electronic states, 2 runs (87 to 94 atoms): 24 to 34 s each on 16 vCPUs (AMD EPYC).", "rev-vdW-DF2 force constants of an adsorbate by finite differences in the DFT code, 2 runs (94 atoms): 267 to 1,044 s each on 16 vCPUs (AMD EPYC, Intel Xeon)."]}